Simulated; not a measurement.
{"formula": "Sc4AsO2", "space_group": "Cccm", "property": "relaxed structure and formation energy", "method": {"name": "r²SCAN", "program": "dft", "known_error": "On compounds other than oxides and halides in our tests, it missed measured formation enthalpies by 0.06 eV per atom and volumes by 1.6% on average. Its competing phases and elements may have used any of our builds. Put on one zero, their energies agreed within 0.13 meV per atom in nine of ten, but about one magnetic run in fifty ended in another state."}, "notes": ["A learned potential took the relaxation's first steps, and DFT finished it. No distortion of lower symmetry was looked for, except any that an order of spins or orbitals brings, so the crystal may be unstable against one.", "The hull is built from a list of measured and predicted phases of these elements, in the same method. Most of those were relaxed by a learned potential and then loosely by DFT, which in a few left the potential's cell as it was.", "In our tests the cohesive energies of 22 transition metals missed by 0.4 eV per atom on average, and a compound carries its elements' errors in proportion.", "The states at the Fermi level are averaged over about 0.1 eV.", "A label such as Sc1 counts that element's sites, in the structure's order.", "The formation energy is relative to hcp Sc (ferromagnetic in r²SCAN, unlike the real metal; the moments lower that metal by about 40 meV per Sc atom), black As (not its usual form) and O₂ molecules.", "Our list of phases has no other structure of this formula, so none was compared."], "caution": "Some of these results are doubtful; see the notes after them.", "structure": {"cell": {"a": 5.874, "b": 9.368, "c": 9.091}, "sites": [["Sc", "8k", 0.25, 0.25, 0.1672], ["Sc", "8l", 0.2239, 0.5823, 0], ["As", "4a", 0, 0, 0.25], ["O", "8l", 0.1198, 0.3737, 0]], "relaxed_in": "r²SCAN", "before_relaxation": {"source": "a calculated one from the Alexandria database", "space_group": "Cccm", "cell": {"a": 5.912, "b": 9.386, "c": 9.124}, "sites": [["Sc", "8k", 0.25, 0.25, 0.1671], ["Sc", "8l", 0.2258, 0.5818, 0], ["As", "4a", 0, 0, 0.25], ["O", "8l", 0.1183, 0.3728, 0]]}}, "values": {"formation_energy_eV_per_atom": -2.202, "energy_above_hull_meV_per_atom": 110, "cohesive_energy_eV_per_atom": 5.72, "band_gap_eV": 0.0, "states_at_fermi_level_per_eV_per_atom": 0.47, "unenhanced_sommerfeld_coefficient_mJ_per_K2_per_mol_of_atoms": 1.1, "density_g_per_cm3": 3.81, "volume_Å3_per_atom": 17.87, "magnetic_order": "antiferromagnetic", "kind_of_order_is_decided_in_this_method": true, "net_moment_μB_per_formula_unit": 0.0, "dimensions_of_bonding": 3, "is_polar": false, "nearest_neighbours_Å": {"Sc–O": 2.05, "Sc–As": 2.86}, "neighbours": {"Sc1": "2 O at 2.06 Å (85° apart), 2 As at 2.86 Å and 9 Sc at 3.04 to 3.54 Å", "Sc2": "2 O at 2.05 and 2.06 Å (84° apart), 2 As at 2.90 Å and 9 Sc at 3.05 to 3.59 Å", "As": "8 Sc (4 at 2.86 and 4 at 2.90 Å)", "O": "4 Sc (1 at 2.05 and 3 at 2.06 Å)"}, "lowest_mixture_of_other_formulas": [{"formula": "Sc7As3", "space_group": "I4/mcm", "share_of_atoms": 0.476, "formation_energy_eV_per_atom": -0.996, "structure_is_from": "the Materials Project"}, {"formula": "Sc2O3", "space_group": "Ia-3", "share_of_atoms": 0.476, "formation_energy_eV_per_atom": -3.857, "structure_is_from": "the Materials Project"}, {"formula": "Sc", "share_of_atoms": 0.048}], "energy_above_that_mixture_meV_per_atom": 110}, "notes_on_the_results": {"notes": ["Through its 2 As and 2 O, Sc1 shares edges with 3 Sc, and corners with 14 Sc (Sc–As/O–Sc 70 to 150°). Through its 2 As and 2 O, Sc2 shares edges with 4 Sc, and corners with 12 Sc (Sc–As/O–Sc 73 to 149°).", "Only some starts reach its moments, and DFT often gives such a metal moments that the real one lacks, so this one's may not be real."]}, "run_times": {"relaxation_and_ground_state": ["The learned potential PET-MAD, first guess at the structure, which DFT may not use (14 atoms): 21 s on 4 vCPUs (AMD EPYC).", "r²SCAN single point, 2 runs (14 atoms): 18 s (144 k-points, light settings) and 36 s (48 k-points, spin-polarised) on 4 vCPUs (Intel Xeon).", "r²SCAN single point, 10 runs (spin-polarised): from 6 s (14 atoms, 144 k-points, light settings) to 2.7 min (28 atoms, 180 k-points) on 16 vCPUs, summing to 5.9 min.", "r²SCAN relaxation, 2 runs (spin-polarised): 69 s (14 atoms, 180 k-points, 6 steps) and 71 s (28 atoms, 72 k-points, 5 steps) on 16 vCPUs.", "r²SCAN single point with band energies (28 atoms, 180 k-points, bands at 111 k-points, spin-polarised): 2.3 min on 16 vCPUs (Intel Xeon).", "Together these used 2.9 vCPU-hours."]}}